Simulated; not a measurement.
{"formula": "Ba2TiGe2O8", "space_group": "P4bm", "property": "Bader charges", "method": {"name": "r²SCAN, with Bader's analysis of the density", "program": "our DFT code", "known_error": "In our tests on over 100 crystals, our DFT code's and VASP's mean charges of an element differed by 0.01 e in the median, and by about 0.3 e at most, in perchlorates, where our DFT code's match a calculation with all the electrons."}, "notes": ["Sites are numbered by element in the order of the structure's list, and are given only where an element's atoms differ by 0.05 e or more.", "A Bader charge is not an oxidation state: in a salt it's usually smaller, and in an alloy it also counts how the atoms share the space.", "Our own script averages the atoms' charges, and gives any maximum of the density on a bond between two like atoms of a non-metal or metalloid to those atoms.", "The remaining notes are on the crystal's structure and ground state.", "A measured crystal that otherwise matches it is reported with a distortion to a lower symmetry, which the calculated one lacks.", "In a wide-gap oxide of Ti, V, Nb, Ta, Mo or W, the gap in r²SCAN is typically 0 to 15% below the measured edge of absorption, by our tests."], "structure": {"cell": {"a": 8.762, "c": 5.365}, "sites": [["Ba", "4c", 0.172, 0.672, 0], ["Ti", "2a", 0, 0, 0.4425], ["Ge", "4c", 0.3681, 0.8681, 0.4784], ["O", "2a", 0, 0, 0.7568], ["O", "2b", 0.5, 0, 0.3414], ["O", "4c", 0.3729, 0.8729, 0.7972], ["O", "8d", 0.0806, 0.1985, 0.3296]], "relaxed_in": "r²SCAN", "starting_structure": "a measured one from the Crystallography Open Database"}, "values": {"mean_charges_e": {"Ba": 1.68, "Ti": 2.28, "Ge": 2.42, "O": -1.31}, "charges_of_unlike_sites_e": {"O1": -1.1, "O2": -1.36, "O3": -1.34, "O4": -1.33}, "mean_basin_volumes_Å3": {"Ba": 25.5, "Ti": 7.9, "Ge": 8.4, "O": 16.3}}, "ground_state": {"method": "r²SCAN", "program": "our DFT code", "energy_above_hull_meV_per_atom": 9, "magnetic_order": "none"}, "notes_on_the_results": {"notes": ["The remaining notes are on the crystal's structure and ground state.", "The crystal's relaxation began in space group Cmm2 with 26 atoms in the primitive cell, and ended within 0.03 Å of the higher symmetry of space group P4bm."]}, "run_times": {"this_property": ["Our DFT code, r²SCAN single point with Bader charges (26 atoms, 90 k-points): 18 s on 16 vCPUs (AMD EPYC)."]}}